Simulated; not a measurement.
{"material": "amorphous Si₄₈H₂₉N₂₃ at 2.464 g/cm³", "nominal_atomic_percent": {"H": 29.0, "N": 23.0, "Si": 48.0}, "how_its_cells_were_made": "Learned potentials (NEPs) cooled 6 melts of about 126 atoms (starting temperature 3000 to 3500 K) at 6.8 to 27 K/ps, at the stated density. Of several coolings of each, the amorphous one of lowest energy was annealed by the learned potential PET-MAD. The amorphous ones were 6 from NEP89. VASP, in r²SCAN+rVV10 without spin, then relaxed each glass's atoms at 0 K. Springs hindered gas molecules from forming while it was hot. The density is an input. So fast a quench leaves far more dangling bonds than a real film has, and the composition may really crystallise or unmix.", "cell": "Number 3 of 6. One cell's values scatter about the glass's.", "atoms_in_the_cell": {"H": 35, "N": 29, "Si": 59}, "structure": {"method": "A learned potential's quench, last relaxed in r²SCAN+rVV10 by our DFT code.", "cubic_cell_side_angstrom": 11.225, "positions_angstrom": {"H": [[8.89, 0.7, 0.71], [0.12, 4.72, 7.33], [1.93, 1.33, 5.97], [3.72, 4.05, 8.3], [4.0, 2.35, 9.55], [2.47, 5.99, 5.92], [8.38, 6.58, 4.61], [5.07, 8.97, 6.11], [7.5, 7.68, 10.66], [7.13, 9.18, 4.27], [0.07, 7.19, 6.23], [6.36, 0.31, 1.8], [6.31, 5.77, 10.47], [3.93, 7.57, 4.85], [0.37, 3.53, 1.1], [6.34, 7.71, 5.13], [9.07, 8.99, 5.82], [8.02, 10.9, 5.3], [10.92, 0.45, 11.07], [3.44, 2.72, 1.22], [10.14, 10.28, 1.42], [9.37, 0.41, 9.79], [5.07, 1.7, 0.45], [7.9, 6.63, 8.97], [10.02, 6.07, 9.05], [3.07, 9.27, 5.96], [4.9, 0.49, 9.24], [1.76, 7.98, 7.15], [7.4, 0.46, 8.26], [5.86, 10.48, 3.94], [5.13, 2.88, 4.59], [8.2, 10.87, 2.92], [5.26, 8.41, 3.06], [10.36, 7.67, 8.1], [9.05, 8.79, 10.95]], "N": [[7.29, 6.09, 1.55], [2.04, 5.78, 8.48], [3.88, 7.22, 10.12], [2.26, 5.04, 11.09], [0.72, 10.27, 5.55], [5.63, 9.21, 8.68], [9.27, 8.51, 3.07], [7.06, 9.06, 1.57], [4.19, 7.21, 7.44], [10.12, 6.09, 0.43], [3.2, 8.12, 1.4], [0.4, 8.16, 1.71], [5.84, 3.51, 2.2], [4.77, 10.09, 0.17], [10.0, 8.68, 10.61], [2.9, 3.37, 1.78], [1.77, 2.0, 10.72], [4.54, 5.68, 1.18], [1.84, 2.92, 8.07], [1.53, 8.04, 4.08], [3.03, 9.52, 8.82], [8.76, 9.62, 8.36], [7.0, 10.77, 10.51], [1.92, 10.34, 11.18], [1.17, 7.68, 10.32], [2.04, 5.89, 2.52], [0.35, 9.87, 8.66], [0.17, 4.14, 9.86], [5.47, 5.85, 3.69]], "Si": [[2.23, 2.71, 3.24], [8.18, 10.95, 9.27], [0.32, 6.96, 4.79], [5.24, 7.46, 4.19], [5.49, 6.08, 7.1], [4.87, 0.35, 4.12], [11.04, 7.59, 0.19], [3.05, 10.67, 3.11], [5.89, 2.31, 3.46], [7.87, 9.43, 3.03], [3.26, 9.81, 0.98], [2.92, 11.11, 7.93], [2.56, 6.75, 7.17], [2.64, 1.86, 9.21], [5.18, 4.1, 8.24], [5.87, 5.24, 2.17], [1.88, 7.59, 2.42], [4.48, 7.27, 0.52], [10.19, 8.89, 8.92], [8.4, 2.09, 0.61], [11.06, 10.9, 4.16], [1.2, 3.62, 11.12], [2.11, 9.45, 4.85], [1.76, 2.76, 6.35], [4.22, 8.26, 8.79], [8.91, 4.64, 6.67], [10.63, 9.36, 2.48], [1.36, 5.14, 3.95], [8.46, 2.67, 7.91], [6.14, 2.75, 0.66], [1.25, 0.77, 2.68], [8.43, 3.5, 10.01], [9.02, 5.68, 1.77], [8.11, 8.85, 6.95], [7.75, 6.59, 7.48], [9.12, 0.64, 5.07], [9.25, 3.42, 2.27], [5.96, 9.73, 7.0], [10.17, 1.37, 6.98], [7.18, 3.71, 5.5], [3.0, 5.02, 1.4], [10.02, 5.13, 10.18], [9.5, 6.91, 3.67], [5.43, 10.48, 9.83], [5.29, 4.92, 5.12], [6.21, 2.36, 7.13], [1.08, 0.61, 0.31], [0.7, 10.88, 7.23], [1.03, 4.4, 8.43], [11.17, 3.37, 3.52], [8.1, 2.34, 3.92], [6.29, 4.33, 10.2], [1.59, 9.34, 9.77], [4.87, 0.51, 6.53], [10.78, 3.3, 5.74], [6.78, 7.56, 0.73], [6.37, 10.42, 0.84], [2.33, 6.4, 10.04], [3.12, 3.96, 5.01]]}}, "density": {"method": "It's an input.", "g_per_cm3": 2.46}, "pressure": {"method": "The static pressure at that density, in r²SCAN+rVV10 by our DFT code.", "known_error": "It was within 1.5 GPa of VASP's in 19 films. It depends on the quench, and isn't a prediction of a deposited film's stress.", "gpa": 6.3}, "thermal_conductivity": {"method": "Calculated by the harmonic theory of Allen and Feldman, in r²SCAN+rVV10 without spin, by our plane-wave PAW DFT code. That relaxed the cell's atoms again at its volume, to 0.003 eV/Å, and found its force constants by perturbation theory, at 500 eV and the k-point (¼, ¼, ¼). They were interpolated to 4×4×4 wavevectors, with the long-ranged forces of the Born charges. A mode's diffusivity sums its couplings to the others by the heat flux, and we gave that sum's delta function a Gaussian's standard deviation of 1.5 meV, which is four spacings of the lower half of the modes. The modes have Bose–Einstein statistics, and the structure is frozen at every temperature. Anharmonicity, the long free paths of sound waves, any electrons' heat and a film's interfaces are left out.", "known_error": "It failed its check, and can read far too low. For 17 films of silicon nitride, silicon and carbon at room temperature, it gave a median 0.7 of the measured value, and 0.4 to 1.0 for eight in ten. It told them apart no better than one constant does. Hydrogenated silicon came out at a third of the measured value, and a bulk diamond-like carbon at under a tenth. Three carbon films read 0.8 to 1.5 at room temperature, and 0.4 to 0.9 at 100 K.", "cautions": ["Some of these results are doubtful; see the notes after them."], "at_300_k_w_per_m_k": 0.753, "along_x_y_and_z_at_300_k_w_per_m_k": [0.805, 0.705, 0.75], "by_temperature_w_per_m_k": {"100 K": 0.377, "150 K": 0.527, "200 K": 0.629, "250 K": 0.701, "300 K": 0.753, "400 K": 0.822, "500 K": 0.862, "600 K": 0.887}, "notes_on_the_results": {"cautions": ["In this cell, halving or doubling the Gaussian changes the value at 100 K by 11%."]}}, "dielectric_response": {"method": "Perturbation theory in r²SCAN+rVV10 by our DFT code, on a shifted 2×2×2 mesh, with the ions' part from the harmonic modes at Γ. One soft mode can dominate that part in a cell.", "known_error": "These weren't checked against measurements, and defect levels in a quenched cell's gap can inflate them. In 16 cells the electronic constant was a median 7% above that of a method in VASP, and the static one 11%.", "electronic_dielectric_constant": 7.29, "static_dielectric_constant": 10.4, "mean_born_charges_e": {"H": -0.49, "N": -2.9, "Si": 1.72}}, "run_times": ["r²SCAN+rVV10 relaxation, perturbation theory with a field and Allen–Feldman sums in our DFT code (123 atoms): 711 s on 16 vCPUs (AMD EPYC)."]}